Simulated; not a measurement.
{"material": "amorphous SiO₂/largely crystalline HfO₂ with an oxide layer of 50% Bi and 50% Sc, at 3.6×10¹⁴ cations/cm²", "family": "thinner and thicker dipole layers between amorphous silica and largely crystalline hafnia", "design": {"dopant": "Sc", "codopant": "Bi", "share": 50, "cations": 4}, "added_cations_1e14_per_cm2": {"Bi": 1.81, "Sc": 1.81}, "method": "Learned potentials made this structure. NEP89 quenched the two films, and PET-MAD relaxed them, and then, with every mass set to 25 u, melted the middle of the stack at 5000 K, held it at 3200 K for 4.5 ps, cooled it to 1400 K in 9 ps and then to 100 K, and relaxed it. r²SCAN at 500 eV (PAW, Γ point, dipole correction) then relaxed it for up to 12 steps, towards 0.12 eV/Å. Atoms tagged 0 stayed where the potentials put them, and those tagged 2 moved as one body. The undoped stacks' and crystalline oxides' values were calculated beforehand in the DFT code, with the same PAW files. A threshold shift is the vacuum step of a blank, which is the same stack with a layer of HfO₂, less this stack's. The blank's layer has as many cations as this one. What HSE06 adds to the blank is taken from a blank with eight. No cell was tested for whether bonds still join the silica to the hafnia.", "check_against_measurements": "At this dose the method failed its check. With La, Al and Y, mean shifts from the blank were 0.165 V off, where predicting no shift gives 0.166, though the three came out in the measured order. From the stack with no layer, which wasn't the check's zero, they were 0.05 V off. The measured values were interpolated or scaled from other doses, and the other elements and quantities are unchecked at this one. No measured shift was compared for Bi. Measured with Sc alone, in other stacks: −0.05 V for a whole film of its oxide, with fixed charge taken out (Adachi et al., ECS Transactions 11(4), 157, 2007).", "limits": "There is no silicon channel, gate metal or fixed charge, and the layer was put at the interface by hand. The potentials have no explicit long-range electrostatics. PET-MAD's energies favour large dipoles more than r²SCAN's do, so it probably exaggerates differences between layers. The slab's free faces can set its gap. The melt's height is fixed by an assumed volume for each oxide, which the added thickness mostly repeats.", "note": "This is one small glass. Its step scatters from glass to glass by 0.6 to 1.2 V, depending on the layer, so only the mean of many is a prediction. A state's shares are as the DFT code divides it among the atoms, and another division would give other shares.", "zero_of_the_shifts": "The blank only adds HfO₂ to HfO₂, which should shift nothing, yet its vacuum step lies 0.21 ± 0.05 V from that of the stack with no layer, for an unknown cause. So the zero of these shifts is unsure by about that much, and those from the blank were mostly more negative than the measured ones.", "threshold_shift_of_all_cells_V": {"mean": -0.332, "standard_error": 0.062, "cells": 126, "mean_from_the_stack_with_no_layer": -0.119}, "r2SCAN": {"vacuum_step_hafnia_less_silica_eV": -1.82, "slab_gap_eV": 3.625, "highest_filled_state_shares": {"Si": 0.01, "O": 0.9, "Hf": 0.02, "Bi": 0.06, "Sc": 0.0}, "lowest_empty_state_shares": {"Si": 0.02, "O": 0.43, "Hf": 0.05, "Bi": 0.5, "Sc": 0.0}, "threshold_shift_V": -0.115, "largest_force_left_eV_per_angstrom": 0.072, "dopants": {"Bi": {"effective_coordination_number": 3.38, "oxygen_bond_angstrom": 2.188, "share_of_its_oxygens_on_Si": 0.38, "share_of_its_oxygens_on_Hf": 0.62}, "Sc": {"effective_coordination_number": 5.58, "oxygen_bond_angstrom": 2.123, "share_of_its_oxygens_on_Si": 0.3, "share_of_its_oxygens_on_Hf": 0.8}}, "Si_O_Si_bridges": 44, "oxygens_on_one_Si": 9, "O_O_bonds": 0}, "structure_from_the_learned_potentials": {"cell_angstrom": [10.5, 10.5, 28.0], "elements": "Si O O O O Si Si O O O Si O Si O O Si Si O Si Si O O O O O O O Si O O Si O O O O O O O Si O Si Si O O Si O Si O O O O Si O O O O Si O O O Si O O Si O O Si O O Si Si Si O Hf Hf O O O O O O O O Hf O Hf O O O O O Hf O Hf O Hf O O O O O Hf Hf O O Hf Hf O O O O O Hf Hf O O O O Hf Hf O O O O Hf Hf O O O O Hf Hf O O Hf Hf O Hf Hf O O O Hf O Bi Sc O O O O O Bi O Sc", "tags": "0000010110110111001010101011001011000011011001010110110111100001101001002212221211111122212121211221211122121112221111221221121112222221122122111111111111", "positions_angstrom": [[2.89, 8.423, 5.994], [7.888, 6.806, 6.342], [8.286, 2.009, 7.32], [9.665, 8.575, 5.846], [4.387, 8.602, 5.418], [7.146, 2.578, 14.289], [6.776, 9.222, 8.875], [4.265, 3.852, 9.712], [9.226, 4.868, 13.22], [8.072, 8.752, 8.011], [1.97, 1.158, 11.947], [2.104, 7.156, 12.199], [1.938, 3.24, 7.061], [7.16, 0.192, 9.388], [5.577, 7.132, 15.222], [9.326, 5.066, 10.053], [1.843, 8.073, 8.535], [3.144, 2.26, 6.581], [7.027, 7.086, 14.394], [1.388, 6.0, 6.535], [5.964, 2.163, 10.722], [4.971, 0.527, 5.828], [2.241, 9.993, 11.94], [1.742, 9.541, 5.636], [9.901, 3.535, 10.024], [8.966, 5.626, 8.53], [10.472, 5.938, 10.901], [7.78, 4.845, 12.539], [0.643, 9.047, 7.994], [0.4, 2.81, 6.756], [9.917, 1.926, 10.302], [2.182, 4.626, 6.298], [4.33, 8.456, 11.789], [8.406, 3.099, 15.221], [7.006, 9.18, 5.583], [5.868, 2.868, 6.273], [1.496, 6.551, 8.067], [10.315, 5.756, 6.238], [2.744, 8.514, 11.508], [6.41, 8.34, 10.217], [8.16, 8.385, 6.417], [7.018, 0.958, 10.794], [7.021, 3.469, 12.94], [10.125, 0.452, 6.366], [8.85, 5.644, 6.907], [2.786, 2.056, 10.836], [0.329, 9.528, 6.456], [2.251, 8.301, 10.018], [4.987, 1.571, 8.332], [7.963, 5.069, 10.93], [10.498, 3.652, 16.823], [9.874, 1.693, 7.338], [0.45, 1.412, 11.435], [6.274, 10.412, 11.782], [2.157, 7.042, 5.558], [7.99, 6.087, 15.486], [5.926, 8.826, 11.728], [2.206, 4.672, 11.084], [2.333, 1.508, 13.472], [5.635, 9.435, 7.748], [4.702, 1.822, 6.74], [6.578, 3.609, 8.634], [3.113, 8.473, 7.611], [1.244, 5.698, 11.91], [8.512, 1.518, 10.996], [1.97, 3.516, 8.646], [2.735, 3.515, 10.086], [10.328, 1.296, 8.822], [8.047, 4.34, 6.442], [5.412, 2.786, 9.365], [7.188, 3.207, 7.164], [5.518, 9.542, 6.135], [3.39, 2.132, 20.754], [10.389, 0.662, 22.147], [8.745, 7.579, 16.881], [6.885, 2.132, 20.759], [5.134, 4.619, 22.524], [5.14, 7.06, 22.575], [3.318, 3.506, 16.909], [5.141, 9.869, 22.52], [1.217, 5.232, 13.481], [1.912, 7.684, 15.042], [8.469, 6.002, 18.245], [3.394, 10.167, 18.469], [7.291, 0.481, 16.54], [10.343, 4.941, 18.398], [10.386, 4.66, 20.567], [10.384, 7.383, 20.762], [10.394, 9.911, 20.563], [8.706, 8.731, 18.832], [1.642, 9.866, 22.518], [4.984, 7.568, 17.112], [3.386, 4.66, 20.568], [3.376, 4.882, 18.404], [10.387, 2.134, 20.761], [6.924, 4.687, 18.535], [6.824, 8.431, 17.158], [3.387, 7.381, 20.764], [8.635, 4.619, 22.522], [10.432, 6.244, 16.64], [6.891, 7.379, 20.756], [1.563, 2.251, 17.324], [1.579, 7.53, 17.123], [1.604, 6.047, 18.599], [1.641, 1.808, 22.57], [3.39, 0.662, 22.145], [5.037, 2.338, 16.958], [8.633, 7.064, 22.582], [10.41, 8.799, 16.893], [6.576, 8.414, 13.154], [8.759, 3.546, 18.916], [3.393, 9.906, 20.563], [6.888, 5.913, 22.151], [8.636, 3.249, 21.049], [4.99, 3.517, 18.908], [8.615, 0.766, 18.701], [6.844, 3.202, 17.275], [10.474, 1.069, 16.894], [6.886, 0.664, 22.15], [8.637, 8.499, 21.047], [5.04, 8.774, 18.922], [1.635, 4.616, 22.523], [8.641, 9.872, 22.515], [3.347, 8.826, 16.949], [6.842, 10.054, 14.783], [1.636, 8.497, 21.046], [1.637, 8.778, 18.863], [1.688, 0.832, 18.763], [4.898, 10.132, 14.797], [5.135, 1.812, 22.577], [5.136, 3.252, 21.049], [5.14, 8.497, 21.048], [1.631, 7.058, 22.576], [6.888, 9.909, 20.566], [10.382, 5.912, 22.152], [6.97, 10.061, 18.406], [1.619, 3.544, 18.903], [1.638, 3.25, 21.047], [3.384, 5.911, 22.154], [5.302, 5.962, 18.28], [8.635, 1.812, 22.576], [6.888, 4.657, 20.568], [10.359, 10.17, 18.443], [5.176, 0.751, 18.254], [3.039, 6.15, 14.384], [9.567, 4.807, 15.101], [8.055, 8.369, 14.967], [6.873, 6.035, 13.143], [5.707, 2.508, 15.077], [3.295, 6.218, 16.733], [3.127, 1.022, 16.613], [2.849, 10.294, 14.802], [7.561, 1.07, 13.836], [8.688, 2.156, 17.145]]}, "structure_after_r2SCAN": {"cell_angstrom": [10.5, 10.5, 28.0], "elements": "Si O O O O Si Si O O O Si O Si O O Si Si O Si Si O O O O O O O Si O O Si O O O O O O O Si O Si Si O O Si O Si O O O O Si O O O O Si O O O Si O O Si O O Si O O Si Si Si O Hf Hf O O O O O O O O Hf O Hf O O O O O Hf O Hf O Hf O O O O O Hf Hf O O Hf Hf O O O O O Hf Hf O O O O Hf Hf O O O O Hf Hf O O O O Hf Hf O O Hf Hf O Hf Hf O O O Hf O Bi Sc O O O O O Bi O Sc", "tags": "0000010110110111001010101011001011000011011001010110110111100001101001002212221211111122212121211221211122121112221111221221121112222221122122111111111111", "positions_angstrom": [[2.89, 8.423, 5.994], [7.888, 6.806, 6.342], [8.286, 2.009, 7.32], [9.665, 8.575, 5.846], [4.387, 8.602, 5.418], [7.089, 2.674, 14.142], [6.776, 9.222, 8.875], [4.255, 3.87, 9.717], [9.157, 4.964, 13.073], [8.072, 8.752, 8.011], [1.948, 1.18, 11.899], [2.065, 7.134, 12.154], [1.938, 3.24, 7.061], [7.154, 0.19, 9.387], [5.532, 7.212, 15.11], [9.3, 5.073, 10.032], [1.843, 8.073, 8.535], [3.144, 2.26, 6.581], [6.984, 7.183, 14.273], [1.388, 6.0, 6.535], [5.951, 2.184, 10.712], [4.971, 0.527, 5.828], [2.194, 10.004, 11.957], [1.742, 9.541, 5.636], [9.85, 3.536, 10.026], [8.966, 5.626, 8.53], [10.452, 5.947, 10.86], [7.7, 4.94, 12.424], [0.643, 9.047, 7.994], [0.4, 2.81, 6.756], [9.881, 1.928, 10.289], [2.182, 4.626, 6.298], [4.268, 8.45, 11.778], [8.353, 3.209, 15.052], [7.006, 9.18, 5.583], [5.868, 2.868, 6.273], [1.496, 6.551, 8.067], [10.315, 5.756, 6.238], [2.685, 8.522, 11.505], [6.371, 8.338, 10.2], [8.16, 8.385, 6.417], [6.987, 0.967, 10.783], [6.928, 3.578, 12.812], [10.125, 0.452, 6.366], [8.85, 5.644, 6.907], [2.78, 2.02, 10.767], [0.329, 9.528, 6.456], [2.203, 8.344, 10.017], [4.987, 1.571, 8.332], [7.893, 5.142, 10.825], [10.443, 3.822, 16.644], [9.874, 1.693, 7.338], [0.426, 1.44, 11.423], [6.16, 10.438, 11.729], [2.157, 7.042, 5.558], [7.947, 6.197, 15.351], [5.848, 8.851, 11.676], [2.154, 4.618, 11.114], [2.32, 1.596, 13.399], [5.635, 9.435, 7.748], [4.702, 1.822, 6.74], [6.578, 3.609, 8.634], [3.113, 8.473, 7.611], [1.187, 5.68, 11.894], [8.488, 1.502, 10.994], [1.97, 3.516, 8.646], [2.727, 3.508, 10.08], [10.328, 1.296, 8.822], [8.047, 4.34, 6.442], [5.399, 2.801, 9.356], [7.188, 3.207, 7.164], [5.518, 9.542, 6.135], [3.314, 2.322, 20.568], [10.313, 0.852, 21.961], [8.693, 7.748, 16.721], [6.809, 2.322, 20.572], [5.058, 4.809, 22.338], [5.064, 7.251, 22.388], [3.25, 3.682, 16.718], [5.065, 10.059, 22.334], [1.135, 5.272, 13.488], [1.889, 7.794, 14.889], [8.408, 6.176, 18.084], [3.322, 10.348, 18.296], [7.233, 0.66, 16.376], [10.281, 5.112, 18.221], [10.31, 4.85, 20.38], [10.308, 7.573, 20.575], [10.318, 10.101, 20.376], [8.636, 8.907, 18.644], [1.566, 10.056, 22.332], [4.926, 7.739, 16.96], [3.311, 4.851, 20.382], [3.31, 5.044, 18.229], [10.311, 2.325, 20.574], [6.861, 4.873, 18.348], [6.755, 8.629, 16.966], [3.312, 7.571, 20.578], [8.559, 4.81, 22.336], [10.373, 6.411, 16.478], [6.816, 7.569, 20.569], [1.497, 2.417, 17.147], [1.508, 7.693, 16.957], [1.538, 6.226, 18.435], [1.566, 1.998, 22.384], [3.314, 0.852, 21.959], [4.97, 2.506, 16.794], [8.557, 7.254, 22.395], [10.355, 8.971, 16.718], [6.528, 8.483, 13.092], [8.69, 3.722, 18.729], [3.318, 10.096, 20.377], [6.812, 6.103, 21.965], [8.56, 3.44, 20.863], [4.918, 3.69, 18.724], [8.545, 0.944, 18.537], [6.768, 3.391, 17.093], [10.405, 1.241, 16.727], [6.81, 0.854, 21.963], [8.561, 8.689, 20.86], [4.973, 8.956, 18.743], [1.559, 4.806, 22.336], [8.565, 10.062, 22.328], [3.279, 8.987, 16.791], [6.793, 10.158, 14.654], [1.561, 8.687, 20.86], [1.567, 8.964, 18.686], [1.615, 1.019, 18.595], [4.853, 10.212, 14.695], [5.059, 2.003, 22.39], [5.06, 3.442, 20.863], [5.064, 8.688, 20.861], [1.555, 7.248, 22.39], [6.812, 10.099, 20.38], [10.307, 6.102, 21.966], [6.9, 10.247, 18.228], [1.549, 3.72, 18.718], [1.562, 3.44, 20.86], [3.308, 6.101, 21.968], [5.241, 6.141, 18.126], [8.559, 2.002, 22.39], [6.813, 4.847, 20.381], [10.292, 10.349, 18.262], [5.115, 0.929, 18.094], [3.012, 6.218, 14.29], [9.564, 4.932, 14.936], [8.043, 8.479, 14.828], [6.807, 6.136, 13.021], [5.65, 2.606, 14.924], [3.239, 6.38, 16.593], [3.07, 1.172, 16.467], [2.799, 10.379, 14.69], [7.49, 1.166, 13.672], [8.614, 2.33, 16.978]]}, "run_times": ["melt and quench of 2 cells with the learned potential PET-MAD, 64 runs (154 atoms): 2,175 to 4,203 s each on 4 vCPUs (AMD EPYC, Intel Xeon).", "r²SCAN relaxation, 128 runs (154 atoms): 75 to 1,168 s each on 16 vCPUs (AMD EPYC, Intel Xeon).", "HSE06 single point, 4 runs (154 atoms): 345 to 671 s each on 16 vCPUs (AMD EPYC, Intel Xeon)."]}